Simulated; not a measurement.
{"formula": "Cu2ZrTe3", "space_group": "P2_1/m", "property": "relaxed structure and formation energy", "method": {"name": "r²SCAN+rVV10", "program": "dft", "known_error": "On layered crystals in our tests, it missed measured formation enthalpies by 0.08 eV per atom and volumes by 1.9% on average. Its competing phases and elements may have used any of our builds. Put on one zero, their energies agreed within 0.13 meV per atom in nine of ten, but about one magnetic run in fifty ended in another state."}, "notes": ["A learned potential took the relaxation's first steps, and DFT finished it. No distortion of lower symmetry was looked for, except any that an order of spins or orbitals brings, so the crystal may be unstable against one.", "The values with spin–orbit coupling rest on a further run, with no atom moved. All the others leave it out.", "The hull is built from a list of measured and predicted phases of these elements, in the same method. Most of those were relaxed by a learned potential and then loosely by DFT, which in a few left the potential's cell as it was.", "In our tests the cohesive energies of 22 transition metals missed by 0.4 eV per atom on average, and a compound carries its elements' errors in proportion.", "A label such as Cu1 counts that element's sites, in the structure's order.", "The formation energy is relative to fcc Cu, ω-Zr (lower in r²SCAN+rVV10 than its usual form) and trigonal Te.", "r²SCAN+rVV10 puts Cu's and Ag's filled d levels too high, so such a compound's gap is typically 0.6 to 1.1 eV too narrow, and can close."], "caution": "Some of these results are doubtful; see the notes after them.", "values": {"formation_energy_eV_per_atom": -0.572, "energy_above_hull_meV_per_atom": 23, "cohesive_energy_eV_per_atom": 4.2, "band_gap_eV": 0.0, "states_at_fermi_level_per_eV_per_atom": 0.05, "unenhanced_sommerfeld_coefficient_mJ_per_K2_per_mol_of_atoms": 0.11, "density_g_per_cm3": 6.42, "volume_Å3_per_atom": 25.91, "magnetic_order": "none", "formation_energy_with_spin_orbit_eV_per_atom": -0.565, "band_gap_with_spin_orbit_eV": 0.0, "states_at_fermi_level_with_spin_orbit_per_eV_per_atom": 0.05, "dimensions_of_bonding": 2, "is_polar": false, "nearest_neighbours_Å": {"Cu–Te": 2.62, "Zr–Te": 2.73}, "neighbours": {"Cu1": "4 Te (2 at 2.64, 1 at 2.65 and 1 at 2.68 Å), 2 Cu at 2.66 Å and 3 Zr (1 at 2.91 and 2 at 2.98 Å) [CuTe₄ tetrahedron, angles 98 to 120°]", "Cu2": "4 Te (2 at 2.62, 1 at 2.63 and 1 at 2.64 Å), 2 Cu at 2.78 Å and 2 Zr at 3.04 Å [CuTe₄ tetrahedron, angles 93 to 117°]", "Zr": "5 Te (1 at 2.73, 2 at 2.88 and 2 at 3.00 Å) and 5 Cu (1 at 2.91, 2 at 2.98 and 2 at 3.04 Å) [1 more Te at 3.93 Å]", "Te1": "3 Cu (2 at 2.62 and 1 at 2.64 Å) and 1 Zr at 2.73 Å", "Te2": "3 Cu (2 at 2.64 and 1 at 2.68 Å) and 2 Zr at 3.00 Å", "Te3": "2 Cu at 2.63 and 2.65 Å and 2 Zr at 2.88 Å"}, "shortest_distances_of_other_pairs_Å": {"Zr–Zr": 3.98}, "lowest_mixture_of_other_formulas": [{"formula": "ZrTe2", "space_group": "P-3m1", "share_of_atoms": 0.5, "formation_energy_eV_per_atom": -1.057, "structure_is_from": "the Materials Project"}, {"formula": "Cu7Te4", "space_group": "P-3m1", "share_of_atoms": 0.458, "formation_energy_eV_per_atom": -0.071, "structure_is_from": "OQMD"}, {"formula": "Cu", "share_of_atoms": 0.042}], "energy_above_that_mixture_meV_per_atom": -11}, "structure": {"cell": {"a": 7.605, "b": 3.981, "c": 10.624, "beta": 104.85}, "sites": [["Cu", "2e", 0.042, 0.25, 0.4301], ["Cu", "2e", 0.5816, 0.25, 0.0864], ["Zr", "2e", 0.2344, 0.25, 0.7052], ["Te", "2e", 0.5922, 0.25, 0.8396], ["Te", "2e", 0.7264, 0.25, 0.4976], ["Te", "2e", 0.9388, 0.25, 0.1724]], "relaxed_in": "r²SCAN+rVV10", "before_relaxation": {"source": "a calculated one from the Alexandria database", "space_group": "P2_1/m", "cell": {"a": 7.95, "b": 4.004, "c": 11.063, "beta": 107.73}, "sites": [["Cu", "2e", 0.0387, 0.25, 0.4331], ["Cu", "2e", 0.5806, 0.25, 0.0869], ["Zr", "2e", 0.2368, 0.25, 0.7051], ["Te", "2e", 0.589, 0.25, 0.846], ["Te", "2e", 0.7302, 0.25, 0.4909], ["Te", "2e", 0.9306, 0.25, 0.1807]]}}, "notes_on_the_results": {"notes": ["The states at the Fermi level are averaged over about 0.1 eV. Its bands overlap so little that this average may be what gives it most of them, so they and the Sommerfeld coefficient are only rough.", "Through its 4 Te, Cu1 shares edges with 2 Cu and 3 Zr, and corners with 3 Cu (Cu–Te–Cu 98 to 111°) and 2 Zr. Through its 4 Te, Cu2 shares edges with 2 Cu and 2 Zr, and corners with 3 Cu (Cu–Te–Cu 99 to 111°) and 1 Zr. Through its 5 Te, Zr shares edges with 5 Cu and 2 Zr, and corners with 3 Cu.", "The strongest bonds, judged by their lengths, form layers, and the shortest contact between those is Te–Te at 3.99 Å.", "The crystal lies 23 meV per atom above another structure of this formula, one from the Materials Project in space group C2/m. That structure has a formation energy of −0.595 eV per atom and 24.9 Å³ per atom, and is listed with 12 atoms in its primitive cell. On its own mesh of k-points, that structure's gap is zero in r²SCAN+rVV10. The Materials Project or the COD lists a sample in that space group.", "No lower state came from starting with parallel spins.", "Any gap is under 0.05 eV, as the valence and conduction bands touch or nearly do. They are at most 0.04 eV apart.", "With spin–orbit coupling any gap is at most 0.05 eV."]}, "run_times": {"relaxation_and_ground_state": ["The learned potential PET-MAD, first guess at the structure, which DFT may not use (12 atoms): 16 s on 4 vCPUs (Intel Xeon).", "r²SCAN+rVV10 single point (12 atoms, 30 k-points, spin-polarised): 17 s on 4 vCPUs (AMD EPYC).", "r²SCAN+rVV10 single point, 4 runs (12 atoms): from 6 s (120 k-points, light settings) to 10 s (120 k-points, spin-polarised, light settings) on 16 vCPUs, summing to 34 s.", "r²SCAN+rVV10 relaxation, 2 runs (12 atoms): 17 s (60 k-points, 9 steps) and 35 s (300 k-points, 4 steps) on 16 vCPUs.", "r²SCAN+rVV10 single point with band energies, 2 runs (12 atoms, 140 k-points): 14 s (bands at 32 k-points) and 21 s (bands at 218 k-points) on 16 vCPUs (AMD EPYC).", "r²SCAN+rVV10 single point with density of states (12 atoms, 70 k-points, 560-point k-mesh for the density of states): 27 s on 16 vCPUs (AMD EPYC).", "r²SCAN+rVV10+SOC single point with density of states (12 atoms, 70 k-points, 560-point k-mesh for the density of states): 5.6 min on 16 vCPUs (AMD EPYC).", "r²SCAN+rVV10+SOC single point with band energies (12 atoms, 70 k-points, bands at 12 k-points): 21 s on 16 vCPUs (AMD EPYC).", "Together these used 2.3 vCPU-hours."]}}